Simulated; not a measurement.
{"series": "Responses to fields and strains: Fluorite oxides with 1 La on cation sites, 1 Al on cation sites and 1 anion vacancy, in a cell of 32 formula units, stress-free", "what_changes": "the host", "about": "These values are gathered from the members' own records, and the series may have further members that aren't given here. A pair of members is compared in the methods that have both. The methods disagree on it if two put it in opposite orders, each by more than any stated margin, and it's otherwise too close to tell if one is within that margin. Signs are counted likewise. A percentage is null where the mean size is within the margin. Agreement between methods doesn't show that they're right.", "quantities": [{"quantity": "the polar phase's mean static permittivity", "methods_and_checks": ["DFT, for one domain at 0 K, from structures that the learned potential PET-MAD proposed. Each functional has its own relaxations. Against measurements, the static permittivity of stress-free cells in r²SCAN+rVV10 had errors of −31 to +145% (8 values) in HfO2 and its alloys and −11 to +27% (6 values) in ZrO2 and its alloys."], "members": [{"member": "Hf0.5Zr0.5O2", "r²SCAN+rVV10": 23.2, "r²SCAN": 23.9, "PBEsol": 24.5, "LDA": 23.1, "HSE06": 23.1}, {"member": "HfO2", "r²SCAN+rVV10": 21.3, "r²SCAN": 22.0, "PBEsol": 22.6, "LDA": 21.5, "HSE06": 21.3}, {"member": "ZrO2", "r²SCAN+rVV10": 25.2, "r²SCAN": 26.1, "PBEsol": 26.5, "LDA": 24.8, "HSE06": 25.2}], "agreement": {"margin": 0.2, "all methods": {"on_each_member's_sign": {"agree": 3, "disagree": 0}, "on_each_pair's_order": {"agree": 3, "disagree": 0}}, "r²SCAN against r²SCAN+rVV10": {"on_each_member's_sign": {"agree": 3, "disagree": 0}, "on_each_pair's_order": {"agree": 3, "disagree": 0}, "mean_difference": 0.767, "mean_absolute_difference_as_percent_of_the_mean_size": 3.3, "mean_absolute_difference_in_changes_between_members_as_percent_of_their_mean_size": 5.1}, "PBEsol against r²SCAN+rVV10": {"on_each_member's_sign": {"agree": 3, "disagree": 0}, "on_each_pair's_order": {"agree": 3, "disagree": 0}, "mean_difference": 1.3, "mean_absolute_difference_as_percent_of_the_mean_size": 5.6, "mean_absolute_difference_in_changes_between_members_as_percent_of_their_mean_size": 0.0}, "LDA against r²SCAN+rVV10": {"on_each_member's_sign": {"agree": 3, "disagree": 0}, "on_each_pair's_order": {"agree": 3, "disagree": 0}, "mean_difference": -0.1, "mean_absolute_difference_as_percent_of_the_mean_size": 1.0, "mean_absolute_difference_in_changes_between_members_as_percent_of_their_mean_size": 15.4}, "HSE06 against r²SCAN+rVV10": {"on_each_member's_sign": {"agree": 3, "disagree": 0}, "on_each_pair's_order": {"agree": 3, "disagree": 0}, "mean_difference": -0.0333, "mean_absolute_difference_as_percent_of_the_mean_size": 0.1, "mean_absolute_difference_in_changes_between_members_as_percent_of_their_mean_size": 2.6}}}, {"quantity": "the polar phase's e33, in C/m²", "methods_and_checks": ["DFT, for one domain at 0 K, from structures that the learned potential PET-MAD proposed. Each functional has its own relaxations. Signs are for an axis along the polarisation, as counted from the fluorite structure. This quantity wasn't checked against measurements in HfO2 or ZrO2."], "members": [{"member": "Hf0.5Zr0.5O2", "r²SCAN+rVV10": -1.68, "r²SCAN": -1.45, "PBEsol": -1.56, "LDA": -1.86, "HSE06": -1.38}, {"member": "HfO2", "r²SCAN+rVV10": -1.59, "r²SCAN": -1.39, "PBEsol": -1.5, "LDA": -1.75, "HSE06": -1.38}, {"member": "ZrO2", "r²SCAN+rVV10": -1.81, "r²SCAN": -1.53, "PBEsol": -1.67, "LDA": -2.03, "HSE06": -1.43}], "agreement": {"margin": 0.015, "all methods": {"on_each_member's_sign": {"agree": 3, "disagree": 0}, "on_each_pair's_order": {"agree": 2, "disagree": 0, "too_close_to_tell": 1}}, "r²SCAN against r²SCAN+rVV10": {"on_each_member's_sign": {"agree": 3, "disagree": 0}, "on_each_pair's_order": {"agree": 3, "disagree": 0}, "mean_difference": 0.237, "mean_absolute_difference_as_percent_of_the_mean_size": 14.0, "mean_absolute_difference_in_changes_between_members_as_percent_of_their_mean_size": 36.4}, "PBEsol against r²SCAN+rVV10": {"on_each_member's_sign": {"agree": 3, "disagree": 0}, "on_each_pair's_order": {"agree": 3, "disagree": 0}, "mean_difference": 0.117, "mean_absolute_difference_as_percent_of_the_mean_size": 6.9, "mean_absolute_difference_in_changes_between_members_as_percent_of_their_mean_size": 22.7}, "LDA against r²SCAN+rVV10": {"on_each_member's_sign": {"agree": 3, "disagree": 0}, "on_each_pair's_order": {"agree": 3, "disagree": 0}, "mean_difference": -0.187, "mean_absolute_difference_as_percent_of_the_mean_size": 11.0, "mean_absolute_difference_in_changes_between_members_as_percent_of_their_mean_size": 27.3}, "HSE06 against r²SCAN+rVV10": {"on_each_member's_sign": {"agree": 3, "disagree": 0}, "on_each_pair's_order": {"agree": 2, "disagree": 0, "too_close_to_tell": 1}, "mean_difference": 0.297, "mean_absolute_difference_as_percent_of_the_mean_size": 17.5, "mean_absolute_difference_in_changes_between_members_as_percent_of_their_mean_size": 77.3}}}, {"quantity": "the polar phase's d33 with its plane clamped, in pm/V", "methods_and_checks": ["DFT, for one domain at 0 K, from structures that the learned potential PET-MAD proposed. Each functional has its own relaxations. Signs are for an axis along the polarisation, as counted from the fluorite structure. This quantity wasn't checked against measurements in HfO2 or ZrO2."], "members": [{"member": "Hf0.5Zr0.5O2", "r²SCAN+rVV10": -4.85, "r²SCAN": -4.09, "PBEsol": -4.62, "LDA": -5.49, "HSE06": -3.74}, {"member": "HfO2", "r²SCAN+rVV10": -4.4, "r²SCAN": -3.77, "PBEsol": -4.3, "LDA": -4.98, "HSE06": -3.67}, {"member": "ZrO2", "r²SCAN+rVV10": -5.46, "r²SCAN": -4.49, "PBEsol": -5.14, "LDA": -6.26, "HSE06": -3.98}], "agreement": {"margin": 0.05, "all methods": {"on_each_member's_sign": {"agree": 3, "disagree": 0}, "on_each_pair's_order": {"agree": 3, "disagree": 0}}, "r²SCAN against r²SCAN+rVV10": {"on_each_member's_sign": {"agree": 3, "disagree": 0}, "on_each_pair's_order": {"agree": 3, "disagree": 0}, "mean_difference": 0.787, "mean_absolute_difference_as_percent_of_the_mean_size": 16.0, "mean_absolute_difference_in_changes_between_members_as_percent_of_their_mean_size": 32.1}, "PBEsol against r²SCAN+rVV10": {"on_each_member's_sign": {"agree": 3, "disagree": 0}, "on_each_pair's_order": {"agree": 3, "disagree": 0}, "mean_difference": 0.217, "mean_absolute_difference_as_percent_of_the_mean_size": 4.4, "mean_absolute_difference_in_changes_between_members_as_percent_of_their_mean_size": 20.8}, "LDA against r²SCAN+rVV10": {"on_each_member's_sign": {"agree": 3, "disagree": 0}, "on_each_pair's_order": {"agree": 3, "disagree": 0}, "mean_difference": -0.673, "mean_absolute_difference_as_percent_of_the_mean_size": 13.7, "mean_absolute_difference_in_changes_between_members_as_percent_of_their_mean_size": 20.8}, "HSE06 against r²SCAN+rVV10": {"on_each_member's_sign": {"agree": 3, "disagree": 0}, "on_each_pair's_order": {"agree": 3, "disagree": 0}, "mean_difference": 1.11, "mean_absolute_difference_as_percent_of_the_mean_size": 22.6, "mean_absolute_difference_in_changes_between_members_as_percent_of_their_mean_size": 70.8}}}, {"quantity": "the tetragonal phase's mean static permittivity", "methods_and_checks": ["DFT, for one domain at 0 K, from structures that the learned potential PET-MAD proposed. Each functional has its own relaxations. Against measurements, the static permittivity of stress-free cells in r²SCAN+rVV10 had errors of −31 to +145% (8 values) in HfO2 and its alloys and −11 to +27% (6 values) in ZrO2 and its alloys."], "members": [{"member": "Hf0.5Zr0.5O2", "note": "In every method the tetragonal cell has distorted with the cell's own period, and only 42 to 69% of the Hf and Zr that could have eight bonds keep them. That can halve its permittivity. In r²SCAN+rVV10 the tetragonal cell would deform if it were wholly free, so its permittivity is only that of a held cell. The other methods weren't tested for that.", "PBEsol": 32.6, "LDA": 37.0, "HSE06": 31.6}, {"member": "HfO2", "note": "In every method the tetragonal cell has distorted with the cell's own period, and only 38 to 42% of the Hf and Zr that could have eight bonds keep them. That can halve its permittivity.", "r²SCAN+rVV10": 27.3, "r²SCAN": 28.4, "PBEsol": 28.7, "LDA": 27.4, "HSE06": 27.4}, {"member": "ZrO2", "note": "In r²SCAN and HSE06 the tetragonal cell has distorted with the cell's own period, and only 69 to 76% of the Hf and Zr that could have eight bonds keep them. That can halve its permittivity.", "r²SCAN+rVV10": 43.5, "r²SCAN": 43.5, "PBEsol": 46.8, "LDA": 34.7, "HSE06": 38.6}]}, {"quantity": "the monoclinic phase's mean static permittivity", "methods_and_checks": ["DFT, for one domain at 0 K, from structures that the learned potential PET-MAD proposed. Each functional has its own relaxations. Against measurements, the static permittivity of stress-free cells in r²SCAN+rVV10 had errors of −31 to +145% (8 values) in HfO2 and its alloys and −11 to +27% (6 values) in ZrO2 and its alloys."], "members": [{"member": "Hf0.5Zr0.5O2", "r²SCAN+rVV10": 19.1, "r²SCAN": 19.6, "PBEsol": 20.0, "LDA": 18.9, "HSE06": 19.0}, {"member": "HfO2", "r²SCAN+rVV10": 18.0, "r²SCAN": 18.5, "PBEsol": 18.9, "LDA": 18.0, "HSE06": 17.9}, {"member": "ZrO2", "r²SCAN+rVV10": 20.3, "r²SCAN": 20.8, "PBEsol": 21.2, "LDA": 19.9, "HSE06": 20.1}], "agreement": {"margin": 0.2, "all methods": {"on_each_member's_sign": {"agree": 3, "disagree": 0}, "on_each_pair's_order": {"agree": 3, "disagree": 0}}, "r²SCAN against r²SCAN+rVV10": {"on_each_member's_sign": {"agree": 3, "disagree": 0}, "on_each_pair's_order": {"agree": 3, "disagree": 0}, "mean_difference": 0.5, "mean_absolute_difference_as_percent_of_the_mean_size": 2.6, "mean_absolute_difference_in_changes_between_members_as_percent_of_their_mean_size": 0.0}, "PBEsol against r²SCAN+rVV10": {"on_each_member's_sign": {"agree": 3, "disagree": 0}, "on_each_pair's_order": {"agree": 3, "disagree": 0}, "mean_difference": 0.9, "mean_absolute_difference_as_percent_of_the_mean_size": 4.7, "mean_absolute_difference_in_changes_between_members_as_percent_of_their_mean_size": 0.0}, "LDA against r²SCAN+rVV10": {"on_each_member's_sign": {"agree": 3, "disagree": 0}, "on_each_pair's_order": {"agree": 3, "disagree": 0}, "mean_difference": -0.2, "mean_absolute_difference_as_percent_of_the_mean_size": 1.0, "mean_absolute_difference_in_changes_between_members_as_percent_of_their_mean_size": 17.4}, "HSE06 against r²SCAN+rVV10": {"on_each_member's_sign": {"agree": 3, "disagree": 0}, "on_each_pair's_order": {"agree": 3, "disagree": 0}, "mean_difference": -0.133, "mean_absolute_difference_as_percent_of_the_mean_size": 0.7, "mean_absolute_difference_in_changes_between_members_as_percent_of_their_mean_size": 4.3}}}]}